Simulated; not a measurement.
{"title": "On CdF₂(111), BCl₃ hands one Cl to one Cd atom, and leaves with one of the surface's halogen atoms", "sort": "barrier of a ligand exchange", "process": "A model of a step in thermal atomic layer etching. Materials and reagents are varied systematically, so this pair needn't be a known or workable etch.", "equation": "F* + BCl₃ → Cl* + BFCl₂", "notation": "A star marks what is bound to the surface. Each gas is the one written molecule, though some would condense or form dimers, as those of Al and Ga do strongly.", "surface": "CdF₂(111). The reacting atom is one of the top Cd atoms, chosen for its low coordination. It starts with 7 F as neighbours, of which no F is terminal. Only paths that hand the ligand to that atom were searched.", "series": [{"series": "On fluorides and fluorinated surfaces, BCl₃ hands one Cl to a metal atom, and leaves with one of the surface's halogen atoms", "what_changes": "the surface", "here": "CdF₂(111)"}, {"series": "On the (111) face of a fluorite difluoride, BCl₃ hands one Cl to a metal atom, and leaves with one of the surface's halogen atoms", "what_changes": "the compound", "here": "CdF₂"}, {"series": "On CdF₂(111), a reagent hands one Cl to one Cd atom, and leaves with one of the surface's halogen atoms", "what_changes": "the reagent", "here": "BCl₃"}, {"series": "On CdF₂(111), MCl₃ hands one Cl to one Cd atom, and leaves with one of the surface's halogen atoms", "what_changes": "the central atom M", "here": "B"}, {"series": "On CdF₂(111), a compound of B hands one Cl to one Cd atom, and leaves with one of the surface's halogen atoms", "what_changes": "the ligands that stay", "here": "BCl₃"}, {"series": "On CdF₂(111), BCl₃ hands one Cl after another to one Cd atom", "what_changes": "the number that the atom has already", "here": 0}, {"series": "On CdF₂(111), BL₃ hands one L to one Cd atom, and leaves with one of the surface's halogen atoms", "what_changes": "the ligand L", "here": "Cl"}], "method": {"slab": "The slab was cut from the crystal, at r²SCAN+rVV10's lattice, as a stoichiometric and nonpolar one whose ending the learned potential PET-MAD chose. Both its sides were relaxed in r²SCAN+rVV10 before its lowest atoms were held. For this record DFT relaxed all but the 24 held atoms of the slab's 108 (Cd₃₆F₇₂), in a periodic cell of 13.14 by 13.14 Å at 60° (1.50 nm²) that is 25 Å high.", "dft": "Plane-wave PAW DFT, with a cutoff of 570 eV (around which the plane waves fade out), the Γ point alone, Gaussian smearing of 0.02 eV and a dipole correction. Each gas is one molecule in a box, at the same cutoff. Structures were converged on r²SCAN+rVV10's own forces, to 0.03 eV/Å unless a doubt says otherwise, by our optimiser, in which a learned potential only chooses the next point. Each energy is then a single point with a search for lower electronic states, magnetic ones included. The values in HSE06-D3(BJ), rev-vdW-DF2, RPBE and ωB97M-V are such single points on r²SCAN+rVV10's structures, and not those methods' own minima or saddles. RPBE has no dispersion term, so can put a state that dispersion binds, as it does a large adsorbed molecule, far too high.", "search": "Paths were searched with the potential PET-MAD (PET-MAD-S 1.6, learned from r²SCAN without spin), with D3(BJ) added. From 48 choices of reacting atoms it relaxed 196 poses with the bonds half made, tried to climb from 25 of them to saddles, and drove the bonds from 20 other starts, and found 16 paths, repeats included. The choices were of these sorts: B goes to a bridging F of the same Cd atom; B goes to a bridging F that isn't bonded to that Cd atom. 3 of the lowest paths were then tried in the DFT run that was kept. The record gives one that runs downhill from the gas if there is one, and otherwise the lowest, preferring those without side reactions. Each saddle has a negative curvature in DFT, and was followed down on both sides. A lower path, or another reaction altogether, may exist. Where a path's products lie above its saddle, it was ranked mostly by their energy in the potential. The chosen path began with the reagent's centre already on the anion, so DFT also sought the way there, by drawing that bond apart. The potential also searched for deeper bound states, from about 30 starts in which the ligand had already passed.", "zero_point_terms": "They are harmonic, from the vibrations of 8 atoms at and around the reacting bonds, with all the others held.", "warnings": "The optimiser's points go through the program's interface for dynamics, which can warn of a trajectory's energy whenever the search jumps to an unrelated structure. A real change of electronic state at a given structure shows against its single point, and is then listed as a doubt."}, "known_errors": ["This sort missed our check against the temperatures at which chlorosilanes begin to exchange Cl for F on fluoride powders, which tests only an order. Over 14 cases, the path's highest point over the free reagent in r²SCAN+rVV10 put 16 of 22 like pairs (73%) in the measured order, where the mark was 75% and chance gives 50%. No other reagent or sort of surface was tested. Si(CH₃)₄, which doesn't react, lay above SiCl₄ on 5 of the 5 fluorides that have both values, where the mark was 5 of 6. No single step's measured barrier was found.", "A search with twice the effort and another seed led DFT to a highest saddle or a product over 0.1 eV lower in 8 of 28 repeated cases (by up to 1.19 eV), and to another sort of outcome in 3. On bare oxides alone, it found a lower one in 4 of 7. A finer k-mesh changed 14 cases' energies by 0.003 eV on average (0.4% of their mean size), and by at most 0.01.", "Molecules and crystals passed our check of the changes between like cases, against measured or tabulated enthalpies, which include the vibrations that these energies lack. r²SCAN+rVV10's mean errors, with their shares of the enthalpies' mean size, were 0.17 eV (5%) for 19 sublimations of halides, 0.10 eV (9%) for 13 gaseous dimers and adducts, 0.31 eV (33%) for 9 gas reactions that each exchange two to four F for Cl (half of it from InF₃ alone) and 0.33 eV (35%) for 4 reactions that form gaseous acetylacetonates. In the first two groups its values mostly lie above the enthalpies. On r²SCAN+rVV10's structures the four shares were 4, 8, 50 and 52% in HSE06-D3(BJ); 11, 10, 39 and 46% in rev-vdW-DF2; 43, 42, 41 and 53% in RPBE; 4, 5, 35 and 24% in ωB97M-V.", "Energies are electronic ones, extrapolated to no smearing, with no zero-point, thermal or entropy terms and no spin–orbit coupling. They hold for this slab and coverage, and the slab's size wasn't varied for this case."], "doubts": ["Some of these results are doubtful; see the notes after them."], "reacting_bonds": {"site_and_mechanism": "B goes to a bridging F of the same Cd atom", "bonds_to_form": ["Cl110–Cd30", "B109–F94"], "bonds_to_break": ["B109–Cl110"], "bonds_free_to_break_or_stay": ["F94–Cd30"]}, "outcome": "Three saddles were found on the path. This path's largest rise is from the path's end to the products apart. Off this path, a larger rise is the leaving molecule's desorption (with any later settling of the surface), after the exchange, from the most strongly bound state that a separate search found.", "values": [{"quantity": "barrier", "definition": "The energy of saddle 2 less that of the path's start. It's the path's largest rise from a minimum to a later saddle.", "eV": {"r²SCAN+rVV10": 0.17, "HSE06-D3(BJ)": 0.1, "rev-vdW-DF2": 0.08, "RPBE": -0.14, "ωB97M-V": 0.17}, "agreement": "The slab's 4 methods with dispersion span 0.09 eV, or 53% of r²SCAN+rVV10's value. RPBE, without dispersion, has the opposite sign to r²SCAN+rVV10.", "zero_point_term_to_add_eV": {"r²SCAN+rVV10": -0.01}}, {"quantity": "saddle's energy from the gas", "definition": "The energy of saddle 2 less that of the reactants apart. It's negative where the saddle lies below the gas's level.", "eV": {"r²SCAN+rVV10": -1.45, "HSE06-D3(BJ)": -1.48, "rev-vdW-DF2": -1.15, "RPBE": -0.2, "ωB97M-V": -1.39}, "agreement": "The slab's 4 methods with dispersion agree on the sign, and span 0.33 eV, or 23% of r²SCAN+rVV10's value. RPBE, without dispersion, has the same sign as r²SCAN+rVV10.", "zero_point_term_to_add_eV": {"r²SCAN+rVV10": 0.04}}, {"quantity": "reverse barrier", "definition": "The energy of saddle 2 less that of the path's end. It's the largest such rise on the way back from the path's end.", "eV": {"r²SCAN+rVV10": 0.25, "HSE06-D3(BJ)": 0.25, "rev-vdW-DF2": 0.34, "RPBE": 0.58, "ωB97M-V": 0.3}, "agreement": "The slab's 4 methods with dispersion span 0.09 eV, or 36% of r²SCAN+rVV10's value.", "zero_point_term_to_add_eV": {"r²SCAN+rVV10": 0.0}}, {"quantity": "largest rise", "definition": "Each method's own largest rise from one state to a later one, between the reactants and the products, among the path's states that it calculated. In r²SCAN+rVV10 it's from the path's end to the products apart.", "eV": {"r²SCAN+rVV10": 0.33, "HSE06-D3(BJ)": 0.28, "rev-vdW-DF2": 0.2, "RPBE": 0.13, "ωB97M-V": 0.31}, "agreement": "The slab's 4 methods with dispersion span 0.13 eV, or 39% of r²SCAN+rVV10's value.", "zero_point_term_to_add_eV": {"r²SCAN+rVV10": -0.01}}, {"quantity": "adsorption energy", "definition": "The energy of the path's start less that of the reactants apart. It's negative where the gas binds. That state is a chemically bound adduct, with B109–F94 formed. Only places near the reacting sites were searched.", "eV": {"r²SCAN+rVV10": -1.62, "HSE06-D3(BJ)": -1.58, "rev-vdW-DF2": -1.23, "RPBE": -0.06, "ωB97M-V": -1.56}, "agreement": "The slab's 4 methods with dispersion agree on the sign, and span 0.39 eV, or 24% of r²SCAN+rVV10's value. RPBE, without dispersion, has the same sign as r²SCAN+rVV10.", "zero_point_term_to_add_eV": {"r²SCAN+rVV10": 0.05}}, {"quantity": "reaction energy", "definition": "The energy of the products apart less that of the reactants apart. It's negative where the step releases energy. The surface after was relaxed from this path's end, and may not be in its lowest form.", "eV": {"r²SCAN+rVV10": -1.37, "HSE06-D3(BJ)": -1.45, "rev-vdW-DF2": -1.29, "RPBE": -1.07, "ωB97M-V": -1.38}, "agreement": "The slab's 4 methods with dispersion agree on the sign, and span 0.16 eV, or 12% of r²SCAN+rVV10's value. RPBE, without dispersion, has the same sign as r²SCAN+rVV10.", "zero_point_term_to_add_eV": {"r²SCAN+rVV10": 0.03}}, {"quantity": "reaction energy before anything leaves", "definition": "The energy of the path's end less that of the reactants apart.", "eV": {"r²SCAN+rVV10": -1.7, "HSE06-D3(BJ)": -1.73, "rev-vdW-DF2": -1.49, "RPBE": -0.78, "ωB97M-V": -1.69}, "agreement": "The slab's 4 methods with dispersion agree on the sign, and span 0.24 eV, or 14% of r²SCAN+rVV10's value. RPBE, without dispersion, has the same sign as r²SCAN+rVV10.", "zero_point_term_to_add_eV": {"r²SCAN+rVV10": 0.04}}, {"quantity": "desorption energy of what leaves", "definition": "The energy of the products apart less that of the path's end. It includes the surface's relaxation afterwards, and no barrier to it was searched for.", "eV": {"r²SCAN+rVV10": 0.33, "HSE06-D3(BJ)": 0.28, "rev-vdW-DF2": 0.2, "RPBE": -0.29, "ωB97M-V": 0.31}, "agreement": "The slab's 4 methods with dispersion agree on the sign, and span 0.13 eV, or 39% of r²SCAN+rVV10's value. RPBE, without dispersion, has the opposite sign to r²SCAN+rVV10.", "zero_point_term_to_add_eV": {"r²SCAN+rVV10": -0.01}}, {"quantity": "energy of the deepest bound state that a separate search found", "definition": "From the reactants apart. The potential proposed it, and DFT relaxed it. The way into it wasn't calculated. In it the exchange is done, and the molecule that is to leave is still adsorbed. It has the bonds Cd22–Cl111 2.60, Cd24–Cl112 2.60, Cd30–Cl110 2.63, Cd31–Cl110 2.69, Cd35–Cl110 2.68, F89–B109 1.40, F94–B109 1.33, B109–Cl111 1.91 and B109–Cl112 1.90 Å.", "eV": {"r²SCAN+rVV10": -2.96, "HSE06-D3(BJ)": -3.09, "rev-vdW-DF2": -2.58, "RPBE": -1.48, "ωB97M-V": -2.86}, "agreement": "The slab's 4 methods with dispersion agree on the sign, and span 0.51 eV, or 17% of r²SCAN+rVV10's value. RPBE, without dispersion, has the same sign as r²SCAN+rVV10."}, {"quantity": "rise from that state", "definition": "The energy of the leaving gas and the surface after the step, less that state's. It is the leaving molecule's desorption (with any later settling of the surface), after the exchange, from the most strongly bound state that a separate search found. It matters only if the molecule reaches that state. The other values count from the path's own states.", "eV": {"r²SCAN+rVV10": 1.59, "HSE06-D3(BJ)": 1.64, "rev-vdW-DF2": 1.29, "RPBE": 0.41, "ωB97M-V": 1.48}, "agreement": "The slab's 4 methods with dispersion span 0.35 eV, or 22% of r²SCAN+rVV10's value."}], "rate_constants": {"about": "log₁₀ of rates in s⁻¹ over one saddle at one site, by harmonic transition-state theory. Each takes its method's energies, and r²SCAN+rVV10's quantum vibrations of the atoms that the zero-point terms cover, with those under 50 cm⁻¹ raised to that. The spread is that of the methods with dispersion. It isn't the whole error, since tunnelling, other paths, anharmonic motion and the other atoms' entropy are left out. None is given where a barrier is too low for the theory, or from a molecule that the method binds by under 3kT. They haven't been checked against measurements, and aren't rates of growth or etching.", "tables": [{"of": "From the path's start over saddle 2. The molecule can desorb instead, so this doesn't rank gases by how readily they react. Another stretch of the step rises by more than this barrier, so the whole step can be slower.", "rates": [{"celsius": 150, "log10_per_second": {"r²SCAN+rVV10": 10.7, "HSE06-D3(BJ)": 11.5, "rev-vdW-DF2": 11.7, "RPBE": null, "ωB97M-V": 10.6}, "spread_in_decades": 1.1}, {"celsius": 250, "log10_per_second": {"r²SCAN+rVV10": 11.0, "HSE06-D3(BJ)": 11.7, "rev-vdW-DF2": 11.9, "RPBE": null, "ωB97M-V": 11.0}, "spread_in_decades": 0.9}, {"celsius": 350, "log10_per_second": {"r²SCAN+rVV10": 11.3, "HSE06-D3(BJ)": 11.9, "rev-vdW-DF2": 12.0, "RPBE": null, "ωB97M-V": 11.3}, "spread_in_decades": 0.7}]}, {"of": "Backwards from the path's end over saddle 2. The molecule can desorb instead, so this doesn't rank gases by how readily they react.", "rates": [{"celsius": 150, "log10_per_second": {"r²SCAN+rVV10": 8.3, "HSE06-D3(BJ)": 8.3, "rev-vdW-DF2": 7.3, "RPBE": null, "ωB97M-V": 7.7}, "spread_in_decades": 1.0}, {"celsius": 250, "log10_per_second": {"r²SCAN+rVV10": 8.8, "HSE06-D3(BJ)": 8.8, "rev-vdW-DF2": 8.0, "RPBE": null, "ωB97M-V": 8.3}, "spread_in_decades": 0.8}, {"celsius": 350, "log10_per_second": {"r²SCAN+rVV10": 9.2, "HSE06-D3(BJ)": 9.2, "rev-vdW-DF2": 8.5, "RPBE": null, "ωB97M-V": 8.8}, "spread_in_decades": 0.7}]}]}, "notes": ["The bond B109–F94 is already made at the path's start, so the reagent is chemically bound there. Any barrier on the way into that adduct is unknown.", "The first search's path had its top at -1.45 eV from the reactants apart in r²SCAN+rVV10, and a saddle at which none of the step's bonds was clearly changing. So the search was repeated from another seed. That gave a path whose saddles and end reach -1.45 eV, and whose reaction energy is -1.37 eV. It may have had no saddle, or a higher start. It was less sound or not clearly better, so this record gives the first. The first's reaction energy is -1.37 eV."], "states": {"about": "All of these are r²SCAN+rVV10's, unless a key names another method. An atom's number is its place in the cell, and a bonded neighbour is any atom within about 1.3 times the sum of the covalent radii, which at a saddle can be a mere contact. Energies count from the surface before the step, with any arriving gas far away. An imaginary wavenumber is from DFT's curvature along a direction that the optimiser's model gave, so its size is a lower limit. Stiff vibrations are the harmonic ones above 1300 cm⁻¹, of the atoms around the reacting bonds alone. A slab's gap and edges are those of the whole thin slab at its k-points, surface states and underside included, so they aren't the material's own. Where a molecule has no bound empty level, its LUMO is a state of its box. The dipole is the whole cell's, and is positive where its positive end is on top.", "in_order": [{"state": "the surface before the step", "is": "a minimum", "lengths_Å": {"F94–Cd30": 2.32}, "bonded_neighbours_Å": {"Cd30": "F82 2.32, F85 2.32, F83 2.32, F94 2.32, F49 2.33, F80 2.33, F92 2.33", "F94": "Cd30 2.32, Cd31 2.33, Cd35 2.33"}, "bader_charges_e": {"Cd30": 1.52, "F94": -0.76}, "gap_eV": {"r²SCAN+rVV10": 3.99, "HSE06-D3(BJ)": 5.39}, "band_edges_from_the_vacuum_eV": {"r²SCAN+rVV10": {"highest_filled": -8.61, "lowest_empty": -4.63}, "HSE06-D3(BJ)": {"highest_filled": -9.57, "lowest_empty": -4.18}}, "dipole_e_Å": 0.02}, {"state": "the arriving gas", "is": "a molecule of BCl₃", "lengths_Å": {"B109–Cl110": 1.74}, "bonded_neighbours_Å": {"B109": "Cl110 1.74, Cl111 1.74, Cl112 1.74", "Cl110": "B109 1.74"}, "bader_charges_e": {"B109": 2.12, "Cl110": -0.71}, "homo_lumo_gap_eV": {"r²SCAN+rVV10": 5.6, "HSE06-D3(BJ)": 6.52}}, {"state": "the path's start", "is": "a minimum", "energy_eV": -1.62, "lengths_Å": {"Cl110–Cd30": 2.8, "B109–F94": 1.43, "B109–Cl110": 1.85, "F94–Cd30": 2.51}, "bonded_neighbours_Å": {"Cd30": "F49 2.26, F92 2.30, F85 2.30, F80 2.32, F83 2.36, F82 2.36, F94 2.51, Cl110 2.80", "F94": "B109 1.43, Cd35 2.50, Cd30 2.51, Cd31 2.51", "B109": "F94 1.43, Cl112 1.84, Cl111 1.85, Cl110 1.85", "Cl110": "B109 1.85, Cd30 2.80"}, "bader_charges_e": {"Cd30": 1.5, "F94": -0.86, "B109": 2.18, "Cl110": -0.67, "sum over the atoms from the gas": 0.16}, "gap_eV": {"r²SCAN+rVV10": 3.17, "HSE06-D3(BJ)": 4.25}, "dipole_e_Å": -0.2, "other_bonds_since_the_reactants": "Cd31–Cl111 and Cd35–Cl112 formed"}, {"state": "saddle 1", "is": "a saddle", "energy_eV": -1.52, "lengths_Å": {"Cl110–Cd30": 2.63, "B109–F94": 1.4, "B109–Cl110": 1.89, "F94–Cd30": 3.23}, "angles_deg": {"B109–Cl110–Cd30": 104, "F94–Cd30–Cl110": 52, "Cl110–B109–F94": 106, "Cd30–F94–B109": 93}, "imaginary_wavenumber_per_cm": 21, "bonded_neighbours_Å": {"Cd30": "F49 2.27, F83 2.28, F92 2.32, F82 2.32, F85 2.35, F80 2.36, Cl110 2.63", "F94": "B109 1.40, Cd35 2.28", "B109": "F94 1.40, Cl112 1.79, Cl110 1.89, Cl111 1.89", "Cl110": "B109 1.89, Cd30 2.63"}, "bader_charges_e": {"Cd30": 1.48, "F94": -0.87, "B109": 2.19, "Cl110": -0.65}, "gap_eV": {"r²SCAN+rVV10": 2.71, "HSE06-D3(BJ)": 3.78}, "dipole_e_Å": -0.46, "other_bonds_since_the_reactants": "Cd31–Cl111 formed, and Cd31–F94 parted"}, {"state": "intermediate 1", "is": "a minimum", "energy_eV": -1.54, "lengths_Å": {"Cl110–Cd30": 2.6, "B109–F94": 1.39, "B109–Cl110": 1.9, "F94–Cd30": 3.82}, "other_bonds_since_the_reactants": "Cd31–Cl111 formed, and Cd31–F94 parted"}, {"state": "saddle 2", "is": "a saddle", "energy_eV": -1.45, "lengths_Å": {"Cl110–Cd30": 2.68, "B109–F94": 1.37, "B109–Cl110": 1.97, "F94–Cd30": 4.66}, "angles_deg": {"B109–Cl110–Cd30": 128, "F94–Cd30–Cl110": 29, "Cl110–B109–F94": 104, "Cd30–F94–B109": 61}, "imaginary_wavenumber_per_cm": 56, "bonded_neighbours_Å": {"Cd30": "F49 2.27, F83 2.28, F85 2.30, F92 2.31, F80 2.32, F82 2.36, Cl110 2.68", "F94": "B109 1.37", "B109": "F94 1.37, Cl112 1.79, Cl111 1.88, Cl110 1.97", "Cl110": "B109 1.97, Cd30 2.68"}, "bader_charges_e": {"Cd30": 1.48, "F94": -0.86, "B109": 2.19, "Cl110": -0.64}, "gap_eV": {"r²SCAN+rVV10": 2.84, "HSE06-D3(BJ)": 3.89}, "dipole_e_Å": -0.45, "other_bonds_since_the_reactants": "Cd31–Cl111 formed, and Cd31–F94 parted"}, {"state": "intermediate 2", "is": "a minimum", "energy_eV": -1.5, "lengths_Å": {"Cl110–Cd30": 2.78, "B109–F94": 1.34, "B109–Cl110": 2.08, "F94–Cd30": 5.16}, "other_bonds_since_the_reactants": "Cd31–Cl111 and Cd35–Cl110 formed, and Cd31–F94 and Cd35–F94 parted"}, {"state": "saddle 3", "is": "a saddle", "energy_eV": -1.49, "lengths_Å": {"Cl110–Cd30": 2.71, "B109–F94": 1.33, "B109–Cl110": 2.28, "F94–Cd30": 5.28}, "angles_deg": {"B109–Cl110–Cd30": 141, "F94–Cd30–Cl110": 17, "Cl110–B109–F94": 98, "Cd30–F94–B109": 58}, "imaginary_wavenumber_per_cm": 68, "bonded_neighbours_Å": {"Cd30": "F49 2.28, F92 2.29, F83 2.30, F85 2.31, F80 2.33, F82 2.35, Cl110 2.71", "F94": "B109 1.33", "B109": "F94 1.33, Cl112 1.76, Cl111 1.82, Cl110 2.28", "Cl110": "B109 2.28, Cd35 2.62, Cd30 2.71"}, "bader_charges_e": {"Cd30": 1.49, "F94": -0.86, "B109": 2.21, "Cl110": -0.59}, "gap_eV": {"r²SCAN+rVV10": 3.26, "HSE06-D3(BJ)": 4.32}, "dipole_e_Å": -0.27, "other_bonds_since_the_reactants": "Cd31–Cl111 and Cd35–Cl110 formed, and Cd31–F94 and Cd35–F94 parted"}, {"state": "the path's end", "is": "a minimum", "energy_eV": -1.7, "lengths_Å": {"Cl110–Cd30": 2.65, "B109–F94": 1.31, "B109–Cl110": 3.2, "F94–Cd30": 5.94}, "stiff_vibrations_per_cm": [1310], "bonded_neighbours_Å": {"Cd30": "F49 2.28, F92 2.31, F85 2.32, F80 2.32, F83 2.35, F82 2.35, Cl110 2.65", "F94": "B109 1.31", "B109": "F94 1.31, Cl112 1.74, Cl111 1.75", "Cl110": "Cd30 2.65, Cd35 2.66, Cd31 2.73"}, "bader_charges_e": {"Cd30": 1.48, "F94": -0.84, "B109": 2.27, "Cl110": -0.61}, "gap_eV": {"r²SCAN+rVV10": 3.69, "HSE06-D3(BJ)": 4.79}, "dipole_e_Å": 0.01, "other_bonds_since_the_reactants": "Cd31–Cl110 and Cd35–Cl110 formed, and Cd31–F94 and Cd35–F94 parted"}, {"state": "the surface after the step", "is": "a minimum", "lengths_Å": {"Cl110–Cd30": 2.66}, "bonded_neighbours_Å": {"Cd30": "F49 2.29, F92 2.32, F85 2.32, F80 2.33, F82 2.35, F83 2.35, Cl110 2.66", "Cl110": "Cd30 2.66, Cd35 2.66, Cd31 2.68"}, "bader_charges_e": {"Cd30": 1.48, "Cl110": -0.6}, "gap_eV": {"r²SCAN+rVV10": 3.65, "HSE06-D3(BJ)": 4.75}, "band_edges_from_the_vacuum_eV": {"r²SCAN+rVV10": {"highest_filled": -8.35, "lowest_empty": -4.7}, "HSE06-D3(BJ)": {"highest_filled": -9.02, "lowest_empty": -4.27}}, "dipole_e_Å": -0.07, "other_bonds_since_the_reactants": "Cd31–Cl110 and Cd35–Cl110 formed"}, {"state": "the leaving gas", "is": "a molecule of BCl₂F", "lengths_Å": {"B109–F94": 1.31}, "stiff_vibrations_per_cm": [1324], "bonded_neighbours_Å": {"F94": "B109 1.31", "B109": "F94 1.31, Cl112 1.74, Cl111 1.74"}, "bader_charges_e": {"F94": -0.84, "B109": 2.27}, "homo_lumo_gap_eV": {"r²SCAN+rVV10": 6.59, "HSE06-D3(BJ)": 7.53}}]}, "structures": {"about": "Positions in Å of the reacting groups and the atoms that hold them, with the vacuum along +z. The minima and saddles are r²SCAN+rVV10's. The slab is periodic in its plane, so two bonded atoms may be printed a cell apart.", "the path's start": "Cd30 3.11 5.69 13.05; Cd31 6.66 7.74 13.05; Cd35 6.66 3.64 13.05; F49 1.01 5.69 12.20; F80 3.26 5.69 10.73; F82 4.42 3.86 12.34; F83 4.42 7.52 12.34; F85 2.09 7.65 13.73; F92 2.09 3.73 13.73; F94 5.48 5.68 13.87; B109 5.48 5.69 15.30; Cl110 3.70 5.70 15.79; Cl111 6.37 7.23 15.79; Cl112 6.35 4.15 15.80", "saddle 1": "Cd30 3.12 5.68 13.09; Cd31 6.66 7.72 13.08; Cd35 6.67 3.61 12.94; F49 1.03 5.68 12.22; F80 3.25 5.70 10.73; F82 4.47 3.94 12.35; F83 4.50 7.38 12.44; F85 2.08 7.69 13.70; F92 2.10 3.70 13.72; F94 5.90 4.98 14.59; B109 5.52 5.64 15.76; Cl110 3.63 5.83 15.66; Cl111 6.29 7.37 15.66; Cl112 6.02 4.78 17.25", "saddle 2": "Cd30 3.15 5.68 13.02; Cd31 6.66 7.75 13.06; Cd35 6.62 3.67 13.06; F49 1.03 5.69 12.21; F80 3.26 5.71 10.70; F82 4.44 3.87 12.24; F83 4.49 7.41 12.40; F85 2.14 7.61 13.75; F92 2.11 3.74 13.71; F94 7.25 5.15 15.18; B109 6.19 5.63 15.89; Cl110 4.63 4.77 15.06; Cl111 6.00 7.48 15.57; Cl112 6.21 5.25 17.64", "saddle 3": "Cd30 3.18 5.66 13.03; Cd31 6.66 7.74 13.06; Cd35 6.61 3.67 13.03; F49 1.05 5.69 12.22; F80 3.26 5.72 10.70; F82 4.38 3.81 12.20; F83 4.50 7.43 12.40; F85 2.16 7.60 13.75; F92 2.13 3.76 13.76; F94 7.82 5.56 15.55; B109 6.71 6.04 16.11; Cl110 5.19 5.05 14.74; Cl111 6.37 7.80 15.75; Cl112 6.26 5.47 17.72", "the path's end": "Cd30 3.20 5.68 13.01; Cd31 6.61 7.66 13.04; Cd35 6.60 3.72 13.01; F49 1.06 5.69 12.22; F80 3.27 5.70 10.69; F82 4.39 3.81 12.23; F83 4.42 7.55 12.26; F85 2.16 7.60 13.77; F92 2.15 3.77 13.78; F94 8.37 5.97 15.93; B109 7.51 6.64 16.66; Cl110 5.43 5.63 14.45; Cl111 7.07 8.27 16.20; Cl112 6.87 5.92 18.10", "the deeper bound state": "Cd22 -3.46 5.69 13.06; Cd24 0.07 7.74 13.06; Cd30 3.19 5.69 13.03; Cd31 6.56 7.66 13.00; Cd35 6.54 3.72 12.98; F49 0.89 5.69 12.38; F80 3.18 5.69 10.74; F82 4.40 3.82 12.18; F83 4.42 7.57 12.18; F85 2.28 7.65 13.71; F89 -0.15 4.77 14.96; F92 2.24 3.71 13.70; F94 -0.62 5.21 17.15; B109 -0.88 5.53 15.88; Cl110 5.43 5.69 14.42; Cl111 -2.74 5.26 15.53; Cl112 -0.48 7.37 15.57"}, "notes_on_the_results": {"doubts": ["One of the potential's lowest adsorbed complexes reacted as DFT relaxed it, by this step or another, so there may be a way with no barrier.", "At saddle 2 none of the step's own bonds is clearly forming or breaking: each is either well beyond a bond's length or little changed by the unstable mode, in which Cl110 moves most. So it's either a very loose saddle or that of another motion on the way, such as a group's turning. Values that rest on it are this path's, and a better path may lie lower.", "The scan of the way into the adduct rose to about the highest given state's energy or above, and the way in from beyond its end wasn't calculated. So a higher saddle further out isn't ruled out."]}, "run_times": ["search for a molecule's low forms with the learned potential OrbMol-v2, 2 runs (4 atoms): 10 to 11 s each on 8 vCPUs (AMD EPYC).", "search for the step's paths with the learned potential PET-MAD and D3(BJ), 2 runs (112 atoms): 5,053 to 5,327 s each on 16 vCPUs (Intel Xeon).", "r²SCAN+rVV10 relaxation, with the learned potential PET-MAD choosing the steps, 14 runs (108 to 112 atoms): 30 to 229 s each on 16 vCPUs (AMD EPYC, Intel Xeon).", "r²SCAN+rVV10 single point, with a search for lower electronic states, 25 runs (108 to 112 atoms): 59 to 181 s each on 16 vCPUs (AMD EPYC, AMD EPYC 9755, Intel Xeon, Intel Xeon 6975P-C).", "r²SCAN+rVV10 relaxation of a molecule in the DFT code, with the learned potential PET-MAD choosing the steps, 4 runs (4 atoms): 17 to 52 s each on 8 vCPUs (AMD EPYC, Intel Xeon).", "r²SCAN+rVV10 single point of a molecule in the DFT code, with a search for lower electronic states, 6 runs (4 atoms): 17 to 57 s each on 8 vCPUs (AMD EPYC, AMD EPYC 9755, Intel Xeon).", "r²SCAN+rVV10 search for saddles and their ends in the DFT code, with the learned potential PET-MAD choosing the steps, 4 runs (112 atoms): 608 to 3,249 s each on 16 vCPUs (AMD EPYC, Intel Xeon).", "rev-vdW-DF2 single point of a molecule in the DFT code, with a search for lower electronic states, 5 runs (4 atoms): 12 to 36 s each on 8 vCPUs (AMD EPYC, AMD EPYC 9755, Intel Xeon).", "RPBE single point of a molecule in the DFT code, with a search for lower electronic states, 5 runs (4 atoms): 7 to 18 s each on 8 vCPUs (AMD EPYC, Intel Xeon).", "HSE06-D3(BJ) single point of a molecule in the DFT code, with a search for lower electronic states, 5 runs (4 atoms): 13 to 36 s each on 8 vCPUs (AMD EPYC).", "ωB97M-V single point of a molecule in the DFT code, with a search for lower electronic states, 5 runs (4 atoms): 33 to 109 s each on 8 vCPUs (AMD EPYC, AMD EPYC 9755, Intel Xeon).", "rev-vdW-DF2 single point, with a search for lower electronic states, 4 runs (108 to 112 atoms): 38 to 128 s each on 16 vCPUs (AMD EPYC, Intel Xeon, Intel Xeon 6975P-C).", "RPBE single point, with a search for lower electronic states, 4 runs (108 to 112 atoms): 29 to 88 s each on 16 vCPUs (AMD EPYC, Intel Xeon, Intel Xeon 6975P-C).", "HSE06-D3(BJ) single point, with a search for lower electronic states, 3 runs (108 to 112 atoms): 15 to 19 s each on one H100.", "ωB97M-V single point, with a search for lower electronic states, 3 runs (108 to 112 atoms): 34 to 37 s each on one H100.", "rev-vdW-DF2 single points on 6 structures in the DFT code, with a search for lower electronic states (112 atoms): 1,873 s on 16 vCPUs (Intel Xeon).", "RPBE single points on 6 structures in the DFT code, with a search for lower electronic states (112 atoms): 232 s on 16 vCPUs (AMD EPYC).", "HSE06-D3(BJ) single points on 6 structures in the DFT code, with a search for lower electronic states (112 atoms): 102 s on one H100.", "ωB97M-V single points on 6 structures in the DFT code, with a search for lower electronic states (112 atoms): 208 s on one H100.", "r²SCAN+rVV10 force constants by finite differences in the DFT code, 12 runs (108 to 112 atoms): 228 to 1,320 s each on 16 vCPUs (AMD EPYC, Intel Xeon).", "r²SCAN+rVV10 force constants by finite differences in the DFT code, 3 runs (4 atoms): 57 to 106 s each on 8 vCPUs (AMD EPYC, AMD EPYC 9755).", "rev-vdW-DF2 single points on 4 structures in the DFT code, with a search for lower electronic states (112 atoms): 352 s on 16 vCPUs (Intel Xeon).", "RPBE single points on 4 structures in the DFT code, with a search for lower electronic states (112 atoms): 219 s on 16 vCPUs (AMD EPYC).", "HSE06-D3(BJ) single points on 4 structures in the DFT code, with a search for lower electronic states (112 atoms): 64 s on one H100.", "ωB97M-V single points on 4 structures in the DFT code, with a search for lower electronic states (112 atoms): 146 s on one H100.", "search for bound states with the learned potential PET-MAD and D3(BJ) (112 atoms): 410 s on 16 vCPUs (AMD EPYC).", "HSE06-D3(BJ) single point, with a search for lower electronic states (108 atoms): 16 s on one H200.", "ωB97M-V single point, with a search for lower electronic states (108 atoms): 32 s on one H200.", "search for low forms with the learned potential PET-MAD and D3(BJ) (108 atoms): 926 s on 16 vCPUs (Intel Xeon).", "r²SCAN+rVV10 relaxation of a molecule in the DFT code, with the learned potential OrbMol-v2 choosing the steps, 2 runs (4 atoms): 14 to 22 s each on 16 vCPUs (AMD EPYC)."]}